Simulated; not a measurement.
{"formula": "HfTaPd6", "space_group": "P6_3/mmc", "property": "orbital make-up of the electronic states", "method": {"name": "r²SCAN, with Löwdin's projections of the states", "program": "our DFT code", "known_error": "In our tests on 61 crystals, our DFT code and VASP agreed within 0.05 eV on a centre and 1 point on a share nine times in ten, but another choice of orbitals often changes a share by 10 to 60% of itself, and typically moves a centre by 0.1 eV, or by 0.3 for an early metal's d and 0.7 for a metal's p."}, "notes": ["Our DFT code projects the states on free atoms' orbitals, made orthogonal by Löwdin's method, and our own script averages over energy, so counts and shares are approximate.", "A shell's centre is the mean energy of the middle 80% of its filled states, over all its element's atoms, and its marks are the means around their 10% and 90% points. Its count includes its share of the bonds, so a formally empty shell has one too.", "Energies are from the Fermi level, and states are counted down to −12 eV, or −17 for Hf 5d and Ta 5d. A shell may have gaps between its marks, so its centre is a mean and needn't be a level. Weight in a distant band can pull a mark far out, and the centre too.", "Densities of states are of both spins, and are converged to about 5%, except beside narrow peaks and in dips. Those at the Fermi level are averaged over about 0.1 eV, so beside a steep edge they take in its tail.", "The rest of the states lies in shells that aren't named, such as most elements' outer s, or in no orbital, as between the atoms. Most metals' empty p shells aren't projected on, so their neighbours' counts and shares take in part of that weight.", "These states are calculated without spin–orbit coupling, which would split Hf 5d and Ta 5d."], "structure": {"cell": {"a": 5.564, "c": 9.246}, "sites": [["Hf", "2c", "1/3", "2/3", 0.25], ["Ta", "2a", 0, 0, 0], ["Pd", "6g", 0.5, 0, 0], ["Pd", "6h", 0.8345, 0.669, 0.25]], "relaxed_in": "r²SCAN", "starting_structure": "a calculated one, made by putting other elements into a structure from the Materials Project or the Crystallography Open Database and relaxing it with the learned potential PET-OMat"}, "values": {"filled_shells": {"Hf 5d": {"electrons_per_atom": 2.8, "centre_eV": -3.88, "lower_mark_eV": -6.0, "upper_mark_eV": -1.3}, "Ta 5d": {"electrons_per_atom": 3.7, "centre_eV": -3.45, "lower_mark_eV": -5.9, "upper_mark_eV": -0.6}, "Pd 4d": {"electrons_per_atom": 9.2, "centre_eV": -3.87, "lower_mark_eV": -5.7, "upper_mark_eV": -1.9}}, "states_at_the_fermi_level_per_eV_per_atom": 0.3, "mean_states_per_eV_per_atom_in_ranges_from_the_fermi_level": {"−1.5 to 0 eV": 0.38, "−0.3 to 0 eV": 0.38, "0 to 0.3 eV": 0.19, "0 to 1.5 eV": 0.86}, "shares_at_the_fermi_level_percent": {"Ta 5d": 48, "Pd 4d": 26, "Hf 5d": 7, "the rest": 19}, "states_at_the_fermi_level_per_eV_per_atom_of_its_element": {"Hf 5d": 0.17, "Ta 5d": 1.17, "Pd 4d": 0.1}}, "ground_state": {"method": "r²SCAN", "program": "our DFT code", "energy_above_hull_meV_per_atom": 29, "magnetic_order": "none"}, "notes_on_the_results": {"notes": ["Within 1.5 eV of the Fermi level the density of states, per eV and atom and averaged over about 0.1 eV, is highest (1.36) at +1.15 eV. Within 1.5 eV of the Fermi level it is lowest (0.079) at −0.65 eV."]}, "run_times": {"this_property": ["Our DFT code, r²SCAN single point with density of states (16 atoms, 256 k-points, 1,372-point k-mesh for the density of states): 22 s on 16 vCPUs (AMD EPYC)."]}}